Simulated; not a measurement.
{"formula": "ScAg8", "space_group": "I4/mmm", "property": "plasma frequency and Fermi velocity", "method": {"name": "r²SCAN", "program": "The DFT code and BoltzTraP2 26.3.1", "known_error": "In our tests on 28 metals, its plasma frequencies missed the measured ones by 13% in the median and were mostly too high, most of all in the magnets Fe and FeSn, at 1.7 and 2.6 times the measured."}, "notes": ["BoltzTraP2 interpolated the bands from 357 irreducible k-points. The sums over the Fermi surface are at 300 K, without spin–orbit coupling. The plasma frequency is Drude's, unscreened. All electrons are taken to have one mean free path λ, which isn't calculated. Correlations that make electrons heavier are left out."], "structure": {"cell": {"a": 8.754, "c": 4.161}, "sites": [["Sc", "2a", 0, 0, 0], ["Ag", "8h", 0.3324, 0.3324, 0], ["Ag", "8i", 0.3341, 0, 0]], "relaxed_in": "r²SCAN", "starting_structure": "a calculated one from the Alexandria database"}, "values": {"plasma_frequency_eV": 4.94, "rms_fermi_velocity_1e5_m_per_s": 6.31, "resistivity_times_mean_free_path_1e-16_ohm_m2": 13.8, "lowest_plasma_frequency_eV": 4.74, "highest_plasma_frequency_eV": 5.32, "resistivity_times_mean_free_path_along_best_axis_1e-16_ohm_m2": 12.6, "resistivity_times_mean_free_path_along_worst_axis_1e-16_ohm_m2": 14.5}, "ground_state": {"method": "r²SCAN", "program": "dft", "energy_above_hull_meV_per_atom": 56, "magnetic_order": "none"}, "notes_on_the_results": {"notes": ["The plasma frequency is 4.74 eV in the ab plane and 5.32 along c, with a root mean square of 4.94. On their own k-mesh, these sums have 0.42 states per eV and atom at the Fermi level.", "The resistivity times λ is 14.5 × 10⁻¹⁶ Ω m² in the ab plane and 12.6 along c, with a harmonic mean of 13.8."]}, "run_times": {"this_property": ["r²SCAN single point with band energies (9 atoms, 320 k-points, bands at 78 k-points): 13 s on 4 vCPUs (AMD EPYC).", "r²SCAN single point with band energies, 4 runs (9 atoms, 320 k-points): from 9 s (bands at 357 k-points) to 19 s (bands at 320 k-points) on 16 vCPUs (AMD EPYC), summing to 47 s.", "BoltzTraP2, band interpolation and Boltzmann transport, 3 runs (9 atoms): from 10 s (6 bands, 78 irreducible k-points) to 14 s (6 bands, 134 irreducible k-points) on 4 vCPUs (AMD EPYC), summing to 37 s.", "Together these used 16 vCPU-minutes."]}}